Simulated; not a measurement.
{"formula": "Ca3MoO6", "space_group": "C2/m", "property": "phonon spectrum", "method": {"name": "harmonic phonons by finite displacements in r²SCAN", "program": "Our DFT code for the forces and phonopy 4.13 for the interpolation, with our own scripts for the force constants and sums", "known_error": "In our tests of r²SCAN, 11 of 136 crystals with a measured structure had an imaginary mode, and in 7 crystals whose lowest mode was at 20i to 73i cm⁻¹, VASP's lay within 9 cm⁻¹ of it."}, "notes": ["The force constants are from frozen waves at 6 distinct wavevectors, on a superlattice that is at least 11 Å across.", "The LO–TO splitting is from Born charges and ε∞ found by perturbation theory in our DFT code with r²SCAN.", "The zone's boundary is listed only where a wave doubles the cell.", "The dispersion's lines are in the reciprocal axes of the conventional cell, and run from Γ up to the wave that doubles the primitive cell. A point with * is interpolated, which is least sure for the lowest branches, and can make a real mode imaginary. At ζ = 0 the longitudinal modes have their shift for that direction.", "A negative frequency is an imaginary one.", "Wavevectors q are in the reciprocal axes of the conventional cell.", "The remaining notes are on the crystal's structure and ground state.", "The gap in r²SCAN is typically 20 to 30% too narrow, by our tests."], "caution": "Some of these results are doubtful; see the notes after them.", "values": {"has_imaginary_modes": true, "most_imaginary_frequency_cm-1": -125, "most_imaginary_at": "q = (1, 0, 0)", "highest_frequency_cm-1": 799, "optical_frequencies_at_gamma_cm-1": [-51, 106, 156, 194, 205, 205, 209, 228, 237, 241, 245, 279, 298, 308, 334, 334, 352, 374, 435, 439, 468, 516, 545, 556, 570, 589, 794], "frequencies_at_zone_boundary_cm-1": {"q = (1, 0, 0)": [-125, 59, 79, 126, 131, 148, 155, 157, 199, 208, 210, 221, 227, 250, 281, 305, 324, 352, 386, 402, 404, 430, 476, 489, 563, 569, 569, 646, 649, 795], "q = (1, 0, 1/2)": [-77, 44, 105, 109, 118, 125, 145, 164, 201, 226, 229, 234, 260, 276, 301, 301, 330, 332, 346, 373, 408, 446, 469, 482, 534, 564, 566, 570, 742, 797], "q = (0, 0, 1/2)": [-45, 0, 103, 120, 137, 141, 162, 165, 198, 201, 210, 244, 250, 264, 284, 300, 318, 321, 348, 367, 422, 426, 453, 490, 539, 572, 576, 587, 725, 796], "q = (1/2, 1/2, 0)": [46, 52, 96, 117, 132, 177, 178, 196, 197, 212, 235, 243, 256, 281, 297, 308, 315, 316, 362, 385, 409, 427, 453, 470, 532, 548, 572, 600, 737, 792], "q = (1/2, 1/2, 1/2)": [71, 79, 115, 127, 143, 144, 163, 163, 168, 206, 210, 236, 250, 259, 273, 300, 322, 328, 399, 400, 417, 423, 455, 469, 550, 568, 569, 615, 685, 790]}, "dispersion_cm-1": {"(ζ, 0, 0)": {"ζ = 0": [-51, 0, 0, 0, 106, 156, 202, 205, 209, 228, 237, 241, 245, 273, 288, 298, 308, 334, 334, 365, 435, 439, 444, 468, 545, 556, 570, 581, 726, 794], "ζ = 1/2*": [-106, 63, 84, 102, 120, 164, 176, 184, 189, 219, 226, 226, 232, 252, 284, 300, 329, 329, 357, 380, 425, 439, 470, 473, 555, 561, 568, 594, 705, 797], "ζ = 1": [-125, 59, 79, 126, 131, 148, 155, 157, 199, 208, 210, 221, 227, 250, 281, 305, 324, 352, 386, 402, 404, 430, 476, 489, 563, 569, 569, 646, 649, 795]}, "(0, ζ, 0)": {"ζ = 0": [0, 0, 0, 79, 106, 156, 194, 205, 205, 214, 228, 237, 245, 268, 279, 308, 328, 334, 352, 374, 397, 435, 439, 468, 516, 556, 570, 589, 752, 794], "ζ = 1/2*": [49, 89, 97, 122, 144, 144, 164, 172, 215, 218, 231, 254, 256, 291, 295, 300, 314, 338, 358, 374, 389, 440, 455, 467, 539, 549, 568, 613, 729, 790], "ζ = 1": [-125, 59, 79, 126, 131, 148, 155, 157, 199, 208, 210, 221, 227, 250, 281, 305, 324, 352, 386, 402, 404, 430, 476, 489, 563, 569, 569, 646, 649, 795]}, "(0, 0, ζ)": {"ζ = 0": [-51, 0, 0, 0, 106, 156, 195, 205, 209, 215, 228, 237, 241, 248, 292, 298, 308, 334, 334, 374, 435, 439, 445, 468, 545, 556, 567, 570, 749, 794], "ζ = 1/4*": [-71, 57, 88, 98, 120, 156, 161, 183, 194, 205, 214, 230, 243, 255, 297, 306, 310, 328, 351, 364, 429, 432, 449, 481, 542, 566, 572, 576, 737, 797], "ζ = 7/24*": [-72, 67, 85, 106, 135, 152, 157, 174, 190, 203, 212, 233, 245, 256, 298, 306, 306, 332, 351, 362, 427, 430, 450, 484, 541, 569, 572, 578, 734, 797], "ζ = 1/2": [-45, 0, 103, 120, 137, 141, 162, 165, 198, 201, 210, 244, 250, 264, 284, 300, 318, 321, 348, 367, 422, 426, 453, 490, 539, 572, 576, 587, 725, 796]}}, "density_of_states": {"bin_width_cm-1": 40, "percent_of_modes": [1, 4, 7, 7, 9, 10, 8, 8, 6, 6, 6, 6, 1, 5, 7, 2, 0, 2, 2, 3], "percent_imaginary": 1.7}, "mean_frequency_cm-1": null, "zero_point_energy_meV_per_atom": null, "vibrational_entropy_J_per_K_mol_atoms": null, "isochoric_heat_capacity_J_per_K_mol_atoms": null}, "structure": {"cell": {"a": 9.689, "b": 5.7, "c": 5.658, "beta": 123.59}, "sites": [["Ca", "2a", 0, 0, 0], ["Ca", "4i", 0.2466, 0, 0.7164], ["Mo", "2d", 0, 0.5, 0.5], ["O", "4i", 0.2816, 0, 0.1576], ["O", "8j", 0.0704, 0.2651, 0.3455]], "relaxed_in": "r²SCAN", "starting_structure": "a calculated one from the Alexandria database"}, "ground_state": {"method": "r²SCAN", "program": "our DFT code", "energy_above_hull_meV_per_atom": 44, "magnetic_order": "none"}, "notes_on_the_results": {"notes": ["There are imaginary modes at 4 of the 6 wavevectors that were calculated. The lowest calculated mode is 125i cm⁻¹ at the zone-boundary point q = (1, 0, 0). It has 59% of its kinetic energy on O and 41% on Ca. So the crystal would distort at 0 K, unless zero-point motion prevents it. Heat can make such a structure stable, which harmonic phonons can't show.", "The optical frequencies at Γ are without the shift of the longitudinal modes, which takes none above the highest.", "The sums over the modes don't count as values, since they need every mode to be real. With every imaginary mode, which is 1.7% of all, taken as a real one of the same size, the sums over the zone give a mean frequency of 329 cm⁻¹, a zero-point energy of 61.3 meV per atom, and at 298 K an entropy of 21.4 and a heat capacity of 19.7 J/(K·mol of atoms). The lowest gap in the spectrum runs from 493 to 516 cm⁻¹.", "The remaining notes are on the crystal's structure and ground state.", "The crystal lies 44 meV per atom above another structure of this formula, one from Alexandria in space group R-3."]}, "run_times": {"this_property": ["Our DFT code, r²SCAN single point, 23 runs (10 atoms, 128 k-points): 14 to 19 s each on 4 vCPUs (AMD EPYC), summing to 6.7 min.", "Our DFT code, r²SCAN single point, 64 runs (20 atoms, 64 k-points): 7 to 12 s each on 16 vCPUs (AMD EPYC), summing to 10 min.", "Our DFT code, r²SCAN DFPT permittivity and Born charges with their ground state (10 atoms, 5×5×5 k-mesh, further k-points of its own for the field's response): 18 s on 16 vCPUs (AMD EPYC).", "phonopy, phonon spectrum and thermal properties from given force constants (10 atoms): 4 s on 4 vCPUs (AMD EPYC).", "phonopy, phonon density of states from given force constants (10 atoms): 3 s on 4 vCPUs (AMD EPYC).", "phonopy, phonon dispersion from given force constants (10 atoms): 2 s on 4 vCPUs (AMD EPYC).", "Together these used 3.3 vCPU-hours."]}}